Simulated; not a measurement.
{"formula": "AgAsF6", "space_group": "R-3", "property": "large polarons", "method": {"name": "r²SCAN, by Fröhlich's model and Feynman's solution of it, from the band masses, the Born charges and the vibrations at Γ", "program": "dft", "known_error": "In our tests on six simple semiconductors and halides, the electrons' coupling lay within 20% of the value that follows from measurements in five (listed by Devreese, arXiv:cond-mat/0004497) and was half of it in CuCl (whose measured phonon we took from memory), and holes, edges of d or f bands and compounds of Pb, Bi or Po weren't tested."}, "notes": ["Spin–orbit coupling is left out. Where an edge is made of the levels of As, other than s levels, it can change that carrier's mass severalfold, and the other values change with the mass.", "Masses are in electron masses, at the polar phonons' energy from each band edge, and α is the Fröhlich coupling. The model leaves out short-range forces, which can trap a carrier whatever its α.", "The remaining notes are on the crystal's structure and ground state.", "r²SCAN puts Cu's and Ag's filled d levels too high, so such a compound's gap is typically 1 to 2 eV too narrow, and can close."], "caution": "Some of these results are doubtful; see the notes after them.", "values": {"electron_frohlich_coupling": 4.28, "electron_polaron_binding_meV": 147, "electron_polaron_mass_m_e": 1.8, "hole_frohlich_coupling": 26.4, "hole_polaron_binding_meV": null, "hole_polaron_mass_m_e": null, "mean_longitudinal_polar_phonon_meV": 32}, "structure": {"cell": {"a": 5.17, "c": 14.512}, "sites": [["Ag", "3a", 0, 0, 0], ["As", "3b", 0, 0, 0.5], ["F", "18f", 0.0377, 0.292, 0.4306]], "relaxed_in": "r²SCAN", "starting_structure": "a calculated one from the Alexandria database"}, "ground_state": {"method": "r²SCAN", "program": "dft", "energy_above_hull_meV_per_atom": 0, "magnetic_order": "none"}, "notes_on_the_results": {"notes": ["ε∞ is 2.23 and ε₀ is 4.85, and 1/ε∞ − 1/ε₀, as a mean over directions, is 0.242. The longitudinal polar modes that screen most lie between 14 and 89 meV. One mean stands for them only roughly.", "Electrons, at Γ: the conductivity mass is 0.63, and α uses ⟨√m⟩² = 0.63. Summed over the polar modes, α is 4.28, and with a mean phonon of 32 meV the length √(ħ/2mω) is 13.7 Å. The polaron is bound by 147 meV, and its mass is 1.8.", "Holes, at Γ: the conductivity mass is 18, and α uses ⟨√m⟩² = 24, over 2 bands. Summed over the polar modes, α is 26.43, and with a mean phonon of 32 meV the length √(ħ/2mω) is 2.2 Å. The polaron is bound by 2490 meV, and its mass is 210000. The bands' mixing, which is left out, would make the polaron heavier. By direction and band, the masses run from about 6.7 to 170 or more, so one mass stands for them only roughly. The polaron's binding and mass count as no value, since so strongly coupled a carrier may well trap itself and hop, which a large polaron's model doesn't describe."]}, "run_times": {"this_property": ["r²SCAN DFPT Γ-point phonons, permittivity and Born charges with their ground state (8 atoms, 162 k-points, further k-points of its own for the field's response): 29 s on 16 vCPUs (Intel Xeon).", "r²SCAN single point with band energies, 3 runs (8 atoms, 98 k-points): from 5 s (bands at 77 k-points) to 7 s (bands at 45 k-points) on 4 vCPUs (AMD EPYC), summing to 18 s.", "Together these used 8.9 vCPU-minutes."]}}